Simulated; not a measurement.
{"formula": "BN", "space_group": "Fmm2", "property": "relaxed structure and formation energy", "method": {"name": "r²SCAN+rVV10", "program": "dft", "known_error": "On layered crystals in our tests, it missed measured formation enthalpies by 0.08 eV per atom and volumes by 1.9% on average."}, "notes": ["A learned potential took the relaxation's first steps, and DFT finished it. No distortion of lower symmetry was looked for, except any that an order of spins or orbitals brings, so the crystal may be unstable against one.", "The hull is built from a list of measured and predicted phases of these elements, in the same method. Most of those were relaxed by a learned potential and then loosely by DFT, which in a few left the potential's cell as it was.", "The formation energy is relative to α-rhombohedral B and N₂ molecules.", "The gap in r²SCAN+rVV10 is typically 20 to 30% too narrow, by our tests."], "caution": "Some of these results are doubtful; see the notes after them.", "structure": {"cell": {"a": 2.502, "b": 6.586, "c": 4.327}, "sites": [["B", "4a", 0, 0, 0], ["N", "4a", 0, 0, 0.3335]], "relaxed_in": "r²SCAN+rVV10", "before_relaxation": {"source": "a calculated one from the Materials Project", "space_group": "Fmm2", "cell": {"a": 2.503, "b": 6.991, "c": 4.332}, "sites": [["B", "4a", 0, 0, 0], ["N", "4a", 0, 0, 0.3334]]}}, "values": {"formation_energy_eV_per_atom": -1.407, "energy_above_hull_meV_per_atom": 0, "cohesive_energy_eV_per_atom": 6.96, "band_gap_eV": 3.89, "gap_is_direct": false, "least_direct_gap_eV": 5.13, "density_g_per_cm3": 2.31, "volume_Å3_per_atom": 8.91, "magnetic_order": "none", "dimensions_of_bonding": 2, "is_polar": true, "nearest_neighbours_Å": {"B–N": 1.44}, "neighbours": {"B": "3 N at 1.44 Å", "N": "3 B at 1.44 Å"}, "lowest_mixture_of_other_formulas": [{"formula": "B13N2", "space_group": "R-3m", "share_of_atoms": 0.577, "formation_energy_eV_per_atom": -0.243, "structure_is_from": "the Materials Project"}, {"formula": "N2", "space_group": "P4_2/mnm", "share_of_atoms": 0.423, "formation_energy_eV_per_atom": -0.047, "structure_is_from": "the Materials Project"}], "energy_above_that_mixture_meV_per_atom": -1247}, "measured": ["Measured on BN (phase not stated): band gap 6.4 eV (300 K, indirect).", "Measured on BN (hexagonal, P63/mmc): band gap 5.9 eV (direct).", "Measured on BN (phase not stated): cohesive energy 6.68 eV per atom (tetrahedrally bonded form).", "Measured on BN (phase not stated): cohesive energy 308.48 kcal/mol (single crystal, atomization enthalpy at 298.15 K).", "Measured on BN (phase not stated): cohesive energy 306.13 kcal/mol (single crystal, 0 K).", "Measured on BN (cubic (cBN), F-43m): density 3.43 g/cm³ (293 K).", "Measured on BN (phase not stated): density 2.27 g/cm³ (ceramic).", "Measured on BN (hexagonal B12): density 2.25 g/cm³ (X-ray density).", "Measured on BN (phase not stated): formation enthalpy -254.1 kJ/mol (298 K).", "Measured on BN (hexagonal, P63/mmc): formation enthalpy -60.2 kcal/mol, or -1.31 eV/atom (298 K, fluorine combustion calorimetry).", "Measured on BN (phase not stated): formation enthalpy -254.4 kJ/mol (298 K).", "Measured on BN (hexagonal (layered), P63/mmc): smallest direct gap 6.42 eV (film, 300 K, photocurrent excitation spectroscopy).", "Measured on BN (hexagonal layered, P63/mmc): smallest direct gap 6.36 eV (film, 300 K, photocurrent excitation spectroscopy).", "Measured on BN (F-43m): volume 5.91 Å³/atom (diffraction)."], "notes_on_the_results": {"notes": ["In a separate calculation of its elastic constants at 0 K, a strain lowered the structure's energy, so it came out mechanically unstable. These values are for it undistorted.", "The strongest bonds, judged by their lengths, form layers, and the shortest contact between those is B–N at 3.37 Å.", "Another structure of this formula, a measured one (COD 9008997) in space group P6_3/mmc, lies 2 meV per atom below the crystal, which counts as a tie, and has nearly the same volume.", "The relaxed crystal is itself among the listed phases, one from the Materials Project, and the Materials Project or the COD lists a sample in its space group.", "No moments survive from a start with parallel spins.", "The band gap is indirect, from a point near k = (0.27, 0, 1) to the zone-boundary point k = (0, 1, 1). The least direct gap lies at a point near k = (0.65, 0, 0). Here k is in the reciprocal axes of the conventional cell."]}, "run_times": {"relaxation_and_ground_state": ["r²SCAN+rVV10 single point (2 atoms, 448 k-points, spin-polarised): 5 s on 4 vCPUs (AMD EPYC).", "r²SCAN+rVV10 relaxation, 3 runs (2 atoms): from 5 s (480 k-points, 2 steps) to 10 s (448 k-points, 9 steps) on 4 vCPUs, summing to 23 s.", "r²SCAN+rVV10 single point with band energies, 2 runs (2 atoms, 480 k-points): 2 s (bands at 18 k-points) and 3 s (bands at 499 k-points) on 4 vCPUs (AMD EPYC).", "Together these used 2.2 vCPU-minutes."]}}